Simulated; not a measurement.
{"material": "amorphous SiO₂/largely crystalline HfO₂ with an oxide layer of Ge, at 10.9×10¹⁴ cations/cm²", "family": "thinner and thicker dipole layers between amorphous silica and largely crystalline hafnia", "design": {"dopant": "Ge", "codopant": null, "share": 50, "cations": 12}, "added_cations_1e14_per_cm2": {"Ge": 10.88}, "method": "Learned potentials made this structure. NEP89 quenched the two films, and PET-MAD relaxed them, and then, with every mass set to 25 u, melted the middle of the stack at 5000 K, held it at 3200 K for 4.5 ps, cooled it to 1400 K in 9 ps and then to 100 K, and relaxed it. r²SCAN at 500 eV (PAW, Γ point, dipole correction) then relaxed it for up to 12 steps, towards 0.12 eV/Å. Atoms tagged 0 stayed where the potentials put them, and those tagged 2 moved as one body. The undoped stacks' and crystalline oxides' values were calculated beforehand in the DFT code, with the same PAW files. A threshold shift is the vacuum step of a blank, which is the same stack with a layer of HfO₂, less this stack's. The blank's layer has as many cations as this one. What HSE06 adds to the blank is taken from a blank with eight. No cell was tested for whether bonds still join the silica to the hafnia.", "check_against_measurements": "At this dose the method failed its check. With La, Al and Y, mean shifts from the blank were 0.37 V off, where predicting no shift gives 0.29, though the three came out in the measured order. From the stack with no layer, which wasn't the check's zero, they were 0.20 V off. The measured values were interpolated or scaled from other doses, and the other elements and quantities are unchecked at this one. No measured shift was compared for Ge.", "limits": "There is no silicon channel, gate metal or fixed charge, and the layer was put at the interface by hand. The potentials have no explicit long-range electrostatics. PET-MAD's energies favour large dipoles more than r²SCAN's do, so it probably exaggerates differences between layers. The slab's free faces can set its gap. The melt's height is fixed by an assumed volume for each oxide, which the added thickness mostly repeats.", "note": "This is one small glass. Its step scatters from glass to glass by 0.6 to 1.2 V, depending on the layer, so only the mean of many is a prediction. A state's shares are as the DFT code divides it among the atoms, and another division would give other shares.", "zero_of_the_shifts": "The blank only adds HfO₂ to HfO₂, which should shift nothing, yet its vacuum step lies 0.41 ± 0.05 V from that of the stack with no layer, for an unknown cause. So the zero of these shifts is unsure by about that much, and those from the blank were mostly more negative than the measured ones. This layer's mean shift is negative from the blank and positive from the stack with no layer, so the calculation doesn't show which way it moves a threshold.", "threshold_shift_of_all_cells_V": {"mean": -0.323, "standard_error": 0.074, "cells": 127, "mean_from_the_stack_with_no_layer": 0.088}, "r2SCAN": {"vacuum_step_hafnia_less_silica_eV": -0.488, "slab_gap_eV": 3.122, "highest_filled_state_shares": {"Si": 0.0, "O": 0.95, "Hf": 0.04, "Ge": 0.0}, "lowest_empty_state_shares": {"Si": 0.03, "O": 0.61, "Hf": 0.06, "Ge": 0.3}, "threshold_shift_V": -1.762, "largest_force_left_eV_per_angstrom": 1.107, "dopants": {"Ge": {"effective_coordination_number": 4.24, "oxygen_bond_angstrom": 1.785, "share_of_its_oxygens_on_Si": 0.18, "share_of_its_oxygens_on_Hf": 0.63}}, "Si_O_Si_bridges": 44, "oxygens_on_one_Si": 8, "O_O_bonds": 0}, "structure_from_the_learned_potentials": {"cell_angstrom": [10.5, 10.5, 30.0], "elements": "Si O O O O Si Si O O O Si O Si O O Si Si O Si Si O O O O O O O Si O O Si O O O O O O O Si O Si Si O O Si O Si O O O O Si O O O O Si O O O Si O O Si O O Si O O Si Si Si O Hf Hf O O O O O O O O Hf O Hf O O O O O Hf O Hf O Hf O O O O O Hf Hf O O Hf Hf O O O O O Hf Hf O O O O Hf Hf O O O O Hf Hf O O O O Hf Hf O O Hf Hf O Hf Hf O O O Hf O O Ge O O O Ge Ge O Ge O Ge Ge O O O O Ge O Ge O O O O Ge O O O Ge O O O Ge O O O Ge", "tags": "000001011011011100101010101100101100001101100101011011011110000110100100221222121111112221212121122121112212111222111122122112111222222112212211111111111111111111111111111111111111", "positions_angstrom": [[2.89, 8.423, 5.576], [7.888, 6.806, 5.924], [8.286, 2.009, 6.902], [9.665, 8.575, 5.428], [4.387, 8.602, 5.0], [8.15, 2.253, 13.244], [6.776, 9.222, 8.457], [4.196, 3.456, 9.57], [0.412, 4.679, 12.555], [8.072, 8.752, 7.594], [0.262, 10.438, 12.268], [10.395, 5.906, 10.327], [1.938, 3.24, 6.643], [7.38, 10.443, 9.429], [7.899, 6.322, 12.169], [9.402, 4.916, 9.512], [1.843, 8.073, 8.117], [3.144, 2.26, 6.163], [6.78, 7.078, 13.05], [1.388, 6.0, 6.118], [6.146, 2.03, 10.307], [4.971, 0.527, 5.411], [1.064, 9.375, 11.389], [1.742, 9.541, 5.219], [10.047, 3.421, 9.69], [8.966, 5.626, 8.112], [7.951, 4.71, 10.18], [7.443, 4.844, 11.656], [0.643, 9.047, 7.576], [0.4, 2.81, 6.339], [0.234, 1.94, 9.859], [2.182, 4.626, 5.88], [3.67, 8.887, 11.333], [7.857, 1.231, 12.008], [7.006, 9.18, 5.166], [5.868, 2.868, 5.855], [1.496, 6.551, 7.649], [10.315, 5.756, 5.82], [2.189, 8.279, 11.172], [5.913, 8.365, 9.607], [8.16, 8.385, 5.999], [6.886, 0.698, 10.813], [5.61, 7.596, 12.124], [10.125, 0.452, 5.948], [8.85, 5.644, 6.489], [1.828, 2.121, 10.227], [0.329, 9.528, 6.038], [2.167, 7.951, 9.62], [4.987, 1.571, 7.914], [9.733, 2.317, 13.751], [1.776, 6.92, 11.938], [9.874, 1.693, 6.92], [10.28, 1.044, 11.155], [5.884, 10.159, 11.539], [2.157, 7.042, 5.14], [5.811, 4.674, 11.668], [5.254, 8.755, 11.06], [2.23, 4.724, 10.6], [7.427, 8.037, 14.127], [5.635, 9.435, 7.33], [4.702, 1.822, 6.322], [6.578, 3.609, 8.216], [3.113, 8.473, 7.193], [1.098, 5.559, 11.382], [9.549, 4.768, 15.224], [1.97, 3.516, 8.228], [2.6, 3.459, 9.693], [10.328, 1.296, 8.405], [8.047, 4.34, 6.025], [5.486, 2.684, 9.003], [7.188, 3.207, 6.747], [5.518, 9.542, 5.717], [3.486, 2.248, 23.172], [10.485, 0.778, 24.565], [6.884, 4.869, 20.874], [6.981, 2.248, 23.176], [5.23, 4.735, 24.942], [5.236, 7.176, 24.992], [5.291, 8.79, 21.406], [5.237, 9.985, 24.938], [6.706, 9.266, 19.02], [7.955, 1.127, 20.213], [6.853, 4.246, 16.339], [3.631, 9.565, 20.587], [0.24, 5.218, 19.013], [9.062, 1.396, 18.705], [10.482, 4.776, 22.985], [10.48, 7.499, 23.179], [10.49, 10.027, 22.98], [1.494, 3.248, 17.721], [1.738, 9.982, 24.936], [1.512, 6.903, 19.074], [3.482, 4.776, 22.986], [0.168, 4.382, 20.859], [10.483, 2.25, 23.178], [6.894, 10.105, 20.9], [1.495, 9.588, 20.773], [3.483, 7.497, 23.182], [8.731, 4.735, 24.94], [5.288, 6.03, 21.067], [6.988, 7.495, 23.173], [3.405, 5.59, 21.05], [5.976, 2.389, 15.99], [7.318, 1.515, 17.378], [1.737, 1.924, 24.988], [3.486, 0.778, 24.563], [6.985, 9.932, 17.045], [8.729, 7.18, 25.0], [4.21, 2.522, 18.78], [5.166, 0.714, 20.801], [8.738, 3.873, 21.355], [3.489, 10.022, 22.981], [6.984, 6.029, 24.569], [8.732, 3.365, 23.467], [5.002, 3.494, 21.292], [10.285, 8.0, 18.69], [4.172, 8.351, 16.463], [9.549, 9.656, 13.038], [6.982, 0.78, 24.567], [8.733, 8.615, 23.464], [8.94, 9.942, 17.925], [1.731, 4.732, 24.94], [8.737, 9.988, 24.932], [3.16, 7.593, 20.072], [0.226, 4.638, 17.053], [1.733, 8.613, 23.464], [3.777, 10.146, 18.701], [0.018, 2.09, 20.208], [0.589, 0.422, 18.497], [5.231, 1.928, 24.995], [5.232, 3.367, 23.467], [5.236, 8.613, 23.466], [1.727, 7.174, 24.994], [6.984, 10.025, 22.984], [10.478, 6.028, 24.57], [7.924, 6.426, 15.71], [2.76, 1.208, 20.699], [1.734, 3.366, 23.465], [3.48, 6.027, 24.572], [8.449, 8.778, 21.009], [8.731, 1.928, 24.994], [6.984, 4.773, 22.985], [8.275, 7.918, 19.189], [7.123, 2.032, 14.455], [1.455, 3.897, 15.098], [2.68, 7.39, 16.096], [1.963, 3.714, 21.35], [9.271, 3.23, 17.795], [0.053, 9.854, 15.796], [5.073, 4.705, 13.229], [3.124, 3.672, 18.07], [4.884, 3.385, 14.378], [3.76, 9.977, 17.002], [8.008, 3.785, 12.713], [9.01, 9.039, 14.593], [10.49, 3.901, 14.025], [3.132, 5.15, 19.03], [8.749, 5.704, 17.448], [7.972, 6.232, 20.023], [1.315, 0.395, 13.452], [1.605, 9.959, 14.898], [9.546, 7.486, 15.237], [1.126, 0.73, 20.236], [1.319, 6.193, 20.987], [3.349, 4.921, 13.261], [6.181, 5.906, 14.077], [1.87, 8.638, 17.469], [3.218, 4.36, 15.018], [5.235, 0.395, 16.428], [7.354, 7.815, 16.994], [6.765, 3.886, 19.117], [4.269, 2.138, 20.476], [3.906, 3.462, 16.483], [7.967, 10.146, 15.372], [3.621, 5.963, 15.628], [0.213, 9.406, 17.601], [2.063, 8.278, 14.658], [2.654, 0.367, 15.941], [1.49, 6.25, 16.991], [7.799, 4.23, 17.82]]}, "structure_after_r2SCAN": {"cell_angstrom": [10.5, 10.5, 30.0], "elements": "Si O O O O Si Si O O O Si O Si O O Si Si O Si Si O O O O O O O Si O O Si O O O O O O O Si O Si Si O O Si O Si O O O O Si O O O O Si O O O Si O O Si O O Si O O Si Si Si O Hf Hf O O O O O O O O Hf O Hf O O O O O Hf O Hf O Hf O O O O O Hf Hf O O Hf Hf O O O O O Hf Hf O O O O Hf Hf O O O O Hf Hf O O O O Hf Hf O O Hf Hf O Hf Hf O O O Hf O O Ge O O O Ge Ge O Ge O Ge Ge O O O O Ge O Ge O O O O Ge O O O Ge O O O Ge O O O Ge", "tags": "000001011011011100101010101100101100001101100101011011011110000110100100221222121111112221212121122121112212111222111122122112111222222112212211111111111111111111111111111111111111", "positions_angstrom": [[2.89, 8.423, 5.576], [7.888, 6.806, 5.924], [8.286, 2.009, 6.902], [9.665, 8.575, 5.428], [4.387, 8.602, 5.0], [7.982, 2.233, 13.229], [6.776, 9.222, 8.457], [4.172, 3.464, 9.574], [0.292, 4.689, 12.52], [8.072, 8.752, 7.594], [0.387, 10.555, 12.383], [10.321, 5.891, 10.285], [1.938, 3.24, 6.643], [7.334, 10.471, 9.417], [8.018, 6.188, 12.139], [9.326, 4.884, 9.513], [1.843, 8.073, 8.117], [3.144, 2.26, 6.163], [7.143, 7.142, 13.071], [1.388, 6.0, 6.118], [6.186, 2.133, 10.304], [4.971, 0.527, 5.411], [1.489, 9.552, 11.74], [1.742, 9.541, 5.219], [9.965, 3.386, 9.724], [8.966, 5.626, 8.112], [7.848, 4.7, 10.122], [7.295, 4.849, 11.584], [0.643, 9.047, 7.576], [0.4, 2.81, 6.339], [0.2, 1.924, 9.876], [2.182, 4.626, 5.88], [3.867, 8.321, 11.385], [7.737, 1.103, 12.047], [7.006, 9.18, 5.166], [5.868, 2.868, 5.855], [1.496, 6.551, 7.649], [10.315, 5.756, 5.82], [2.262, 8.262, 11.232], [6.001, 8.302, 9.598], [8.16, 8.385, 5.999], [6.785, 0.732, 10.78], [6.244, 8.112, 12.234], [10.125, 0.452, 5.948], [8.85, 5.644, 6.489], [1.791, 2.14, 10.237], [0.329, 9.528, 6.038], [2.042, 8.213, 9.651], [4.987, 1.571, 7.914], [9.545, 2.489, 13.735], [1.613, 6.946, 11.898], [9.874, 1.693, 6.92], [10.286, 0.972, 11.149], [5.576, 10.299, 11.256], [2.157, 7.042, 5.14], [5.674, 5.034, 11.68], [5.37, 8.743, 11.052], [2.162, 4.736, 10.601], [8.177, 7.76, 14.134], [5.635, 9.435, 7.33], [4.702, 1.822, 6.322], [6.578, 3.609, 8.216], [3.113, 8.473, 7.193], [0.996, 5.561, 11.362], [9.431, 5.029, 15.216], [1.97, 3.516, 8.228], [2.569, 3.471, 9.708], [10.328, 1.296, 8.405], [8.047, 4.34, 6.025], [5.47, 2.708, 8.997], [7.188, 3.207, 6.747], [5.518, 9.542, 5.717], [3.201, 2.504, 23.241], [10.2, 1.033, 24.634], [6.659, 5.086, 20.933], [6.696, 2.503, 23.245], [4.946, 4.991, 25.01], [4.951, 7.432, 25.061], [5.028, 9.042, 21.471], [4.952, 10.24, 25.007], [6.472, 9.466, 19.116], [7.703, 1.305, 20.163], [6.758, 4.404, 16.364], [3.355, 9.749, 20.67], [0.069, 5.34, 19.072], [8.86, 1.5, 18.686], [10.197, 5.031, 23.053], [10.195, 7.755, 23.248], [10.206, 10.282, 23.049], [1.319, 3.399, 17.695], [1.453, 10.238, 25.004], [1.282, 7.074, 19.166], [3.198, 5.032, 23.055], [-0.087, 4.57, 20.936], [10.198, 2.506, 23.247], [6.584, 10.399, 20.972], [1.247, 9.736, 20.925], [3.199, 7.752, 23.251], [8.446, 4.991, 25.009], [5.076, 6.254, 21.128], [6.703, 7.751, 23.242], [3.208, 5.766, 21.104], [5.885, 2.565, 15.957], [7.186, 1.635, 17.32], [1.453, 2.179, 25.057], [3.201, 1.033, 24.632], [6.694, 10.024, 17.07], [8.445, 7.435, 25.068], [3.95, 2.685, 18.782], [4.889, 1.0, 20.878], [8.469, 4.059, 21.417], [3.205, 10.277, 23.05], [6.699, 6.285, 24.638], [8.447, 3.621, 23.536], [4.618, 3.757, 21.305], [10.038, 8.146, 18.901], [3.878, 8.676, 16.499], [9.717, 9.75, 13.207], [6.698, 1.035, 24.636], [8.448, 8.871, 23.533], [8.615, 9.993, 17.921], [1.446, 4.987, 25.009], [8.453, 10.244, 25.001], [2.929, 7.784, 20.115], [0.05, 4.811, 17.127], [1.448, 8.868, 23.533], [3.528, 10.343, 18.788], [-0.241, 2.222, 20.205], [0.235, 0.391, 18.586], [4.946, 2.184, 25.063], [4.948, 3.623, 23.536], [4.952, 8.869, 23.534], [1.442, 7.43, 25.063], [6.699, 10.281, 23.052], [10.194, 6.283, 24.639], [7.804, 6.66, 15.925], [2.45, 1.378, 20.706], [1.449, 3.621, 23.533], [3.196, 6.283, 24.64], [8.18, 9.049, 21.183], [8.447, 2.184, 25.063], [6.7, 5.029, 23.054], [8.059, 8.187, 19.438], [7.026, 1.999, 14.483], [1.311, 4.076, 15.073], [2.377, 7.718, 16.154], [1.682, 3.875, 21.413], [9.092, 3.368, 17.831], [-0.175, 10.403, 15.833], [5.066, 4.964, 13.32], [2.928, 3.887, 18.066], [4.977, 3.618, 14.393], [3.544, 10.294, 17.093], [7.633, 3.669, 12.585], [9.09, 9.302, 14.838], [10.324, 4.058, 14.057], [2.924, 5.322, 19.083], [8.6, 5.848, 17.564], [7.806, 6.438, 20.16], [1.282, 0.823, 13.541], [1.431, 10.397, 15.014], [9.484, 8.1, 16.198], [0.825, 0.83, 20.271], [1.099, 6.359, 21.053], [3.318, 5.082, 13.287], [6.224, 6.198, 14.096], [1.535, 8.811, 17.47], [3.008, 4.703, 15.036], [5.024, 0.646, 16.492], [6.851, 7.908, 16.999], [6.536, 4.111, 19.157], [3.914, 2.367, 20.503], [3.745, 3.85, 16.466], [7.592, 10.049, 15.311], [3.312, 6.37, 15.48], [-0.193, 9.366, 17.532], [1.742, 8.677, 14.745], [2.439, 0.757, 16.116], [1.317, 6.405, 17.052], [7.628, 4.369, 17.89]]}, "run_times": ["melt and quench of 2 cells with the learned potential PET-MAD, 64 runs (180 atoms): 3,212 to 9,440 s each on 4 vCPUs (AMD EPYC, Intel Xeon).", "r²SCAN relaxation, 128 runs (180 atoms): 86 to 940 s each on 16 vCPUs (AMD EPYC, Intel Xeon).", "HSE06 single point, 4 runs (180 atoms): 495 to 1,134 s each on 16 vCPUs (AMD EPYC)."]}